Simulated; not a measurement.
{"formula": "C7H6CuN4", "space_group": "Cmcm", "property": "electric field gradients and quadrupole couplings", "method": {"name": "r²SCAN+rVV10", "program": "dft", "known_error": "In our tests on 74 crystals, none a known magnet or with a U, 83 quadrupole couplings lay typically 10% from the measured ones, but small ones can be far off, and in four salts with nearly degenerate d orbitals Fe's Mössbauer splittings were mostly 1.6 to 3 times too large."}, "notes": ["The gradients are for atoms at rest. Vzz is the tensor's principal value of largest size. A coupling is the size of eQVzz/h, for the isotope's tabulated quadrupole moment Q (Stone, IAEA, INDC(NDS)-0833, 2021). A site's number counts its element's sites in the structure's order.", "The gradients are those of the magnetic state, whose order, uneven filling of the orbitals or slight distortion can give a site a gradient or an asymmetry that the structure's symmetry forbids. Where it makes a site's atoms differ, the largest is given. An NQR line leaves out the hyperfine field of that order, which would split it.", "Our tests had no ²H, and no ¹⁴N in a molecule. Where water or a CH₃, NH₃ or NH₄ group turns, a measured coupling is an average, and can be far smaller.", "The remaining notes are on the crystal's structure and ground state.", "Without a U, the gap in r²SCAN+rVV10 of a compound with moments on an open d shell can be several times too narrow.", "r²SCAN+rVV10 can choose the wrong magnetic order, or give one to a crystal that really has none."], "values": {"sites": {"Cu": {"Vzz_1e21_V_per_m2": 1.79, "asymmetry": 0.32, "Vzz_axis": "at 71° to its shortest bond (to N)", "isotope": "63Cu", "quadrupole_coupling_size_MHz": 9.54, "highest_NQR_line_MHz": 4.85}, "C1": {"Vzz_1e21_V_per_m2": -0.75, "asymmetry": 0.55}, "C2": {"Vzz_1e21_V_per_m2": 1.13, "asymmetry": 0.5}, "C3": {"Vzz_1e21_V_per_m2": -1.83, "asymmetry": 0.34}, "N": {"Vzz_1e21_V_per_m2": 6.47, "asymmetry": 0.3, "isotope": "14N", "quadrupole_coupling_size_MHz": 3.2, "highest_NQR_line_MHz": 2.64}, "H1": {"Vzz_1e21_V_per_m2": 2.7, "asymmetry": 0.01, "isotope": "2H", "quadrupole_coupling_size_MHz": 0.187, "highest_NQR_line_MHz": 0.141}, "H2": {"Vzz_1e21_V_per_m2": 2.97, "asymmetry": 0.09, "isotope": "2H", "quadrupole_coupling_size_MHz": 0.205, "highest_NQR_line_MHz": 0.158}}}, "structure": {"cell": {"a": 8.863, "b": 11.738, "c": 7.28}, "sites": [["Cu", "4a", 0, 0, 0], ["C", "4c", 0, 0.2652, 0.25], ["C", "8g", 0.1417, 0.3348, 0.25], ["C", "16h", 0.2219, 0.376, 0.0996], ["N", "16h", 0.1576, 0.0645, 0.6576], ["H", "8f", 0, 0.2095, 0.1289], ["H", "16h", 0.1994, 0.3665, 0.5454]], "relaxed_in": "r²SCAN+rVV10", "starting_structure": "a measured one from the Crystallography Open Database"}, "ground_state": {"method": "r²SCAN+rVV10", "program": "dft", "energy_above_hull_meV_per_atom": 271, "magnetic_order": "antiferromagnetic"}, "notes_on_the_results": {"notes": ["By Löwdin's projections, Cu's d orbitals hold 9.35 electrons, and dxy + dx²−y² − (dxz + dyz)/2 − dz² is −0.33, with z along the axis of Vzz. These counts move charge from anions to cations, so they compare only between sites with like neighbours, and to about 0.03 electron. A positive imbalance makes Vzz more positive, but uneven p orbitals, which aren't counted, often outweigh it."]}, "run_times": {"this_property": ["r²SCAN+rVV10 single point with electric field gradients (36 atoms, 5×5×5 k-mesh, spin-polarised): 32 s on 16 vCPUs (AMD EPYC).", "r²SCAN+rVV10 single point (36 atoms, 5×5×5 k-mesh, spin-polarised): 49 s on 16 vCPUs (AMD EPYC).", "Together these used 22 vCPU-minutes."]}}